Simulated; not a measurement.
{"formula": "Cr3Pt12Al", "space_group": "P4/mmm", "property": "relaxed structure and formation energy", "method": {"name": "r²SCAN", "program": "our DFT code", "known_error": "On magnetic metals in our tests, it missed measured formation enthalpies by 0.08 eV per atom and volumes by 2% on average. Its competing phases and elements may have used any of our builds. Put on one zero, their energies agreed within 0.13 meV per atom in nine of ten, but about one magnetic run in fifty ended in another state."}, "notes": ["A learned potential took the relaxation's first steps, and DFT finished it. No distortion of lower symmetry was looked for, except any that an order of spins or orbitals brings, so the crystal may be unstable against one.", "The values with spin–orbit coupling rest on a further run, with no atom moved and the spins started along c. All the others leave it out. In our tests on six compounds, our DFT code and VASP differed by 0.01 eV per atom on average in the coupling's effect on the formation energy.", "The hull is built from a list of measured and predicted phases of these elements, in the same method. Most of those were relaxed by a learned potential and then loosely by DFT, which in a few left the potential's cell as it was.", "In our tests the cohesive energies of 22 transition metals missed by 0.4 eV per atom on average, and a compound carries its elements' errors in proportion.", "The states at the Fermi level are averaged over about 0.1 eV.", "A label such as Cr1 counts that element's sites, in the structure's order.", "The formation energy is relative to antiferromagnetic bcc Cr, fcc Pt and fcc Al.", "Our list of phases has no other structure of this formula, so none was compared.", "r²SCAN puts the magnetic metals Cr, Fe and Co too low in energy beside many of their compounds, so one that has been made can seem unstable, most of all where that element is among its competing phases. In our tests, the formation energies of CoSb, Co₂P, Zr₂Co, HfCo₂, FeGe, FeSi and Cr₃Si lay about 0.1 to 0.2 eV per atom above measured ones, but those of Pt's alloys with Cr or Fe (CrPt₃, FePt, FePt₃ and Fe₃Pt) lay about as far below.", "r²SCAN can give a metal moments that are too large, or that the real one lacks, and can choose the wrong order."], "caution": "Some of these results are doubtful; see the notes after them.", "structure": {"cell": {"a": 3.897, "c": 15.572}, "sites": [["Cr", "1a", 0, 0, 0], ["Cr", "2g", 0, 0, 0.2491], ["Pt", "1c", 0.5, 0.5, 0], ["Pt", "1d", 0.5, 0.5, 0.5], ["Pt", "2h", 0.5, 0.5, 0.2507], ["Pt", "4i", 0, 0.5, 0.125], ["Pt", "4i", 0, 0.5, 0.3759], ["Al", "1b", 0, 0, 0.5]], "relaxed_in": "r²SCAN", "before_relaxation": {"source": "a calculated one from the Alexandria database", "space_group": "P4/mmm", "cell": {"a": 3.916, "c": 15.691}, "sites": [["Cr", "1a", 0, 0, 0], ["Cr", "2g", 0, 0, 0.2492], ["Pt", "1c", 0.5, 0.5, 0], ["Pt", "1d", 0.5, 0.5, 0.5], ["Pt", "2h", 0.5, 0.5, 0.2504], ["Pt", "4i", 0, 0.5, 0.125], ["Pt", "4i", 0, 0.5, 0.3749], ["Al", "1b", 0, 0, 0.5]]}}, "values": {"formation_energy_eV_per_atom": -0.429, "energy_above_hull_meV_per_atom": 6, "cohesive_energy_eV_per_atom": 5.57, "band_gap_eV": 0.0, "states_at_fermi_level_per_eV_per_atom": 1.24, "unenhanced_sommerfeld_coefficient_mJ_per_K2_per_mol_of_atoms": 2.93, "density_g_per_cm3": 17.73, "volume_Å3_per_atom": 14.78, "magnetic_order": "ferromagnetic", "kind_of_order_is_decided_in_this_method": false, "net_moment_μB_per_formula_unit": 8.85, "formation_energy_with_spin_orbit_eV_per_atom": -0.412, "band_gap_with_spin_orbit_eV": 0.0, "states_at_fermi_level_with_spin_orbit_per_eV_per_atom": 1.15, "dimensions_of_bonding": 3, "is_polar": false, "nearest_neighbours_Å": {"Cr–Pt": 2.74, "Pt–Al": 2.74, "Pt–Pt": 2.74}, "neighbours": {"Cr1 and Cr2": "12 Pt at 2.74 to 2.77 Å [cuboctahedron]", "Pt1, Pt3 and Pt4": "8 Pt at 2.75 to 2.76 Å and 4 Cr at 2.74 to 2.76 Å [cuboctahedron]", "Pt2": "8 Pt at 2.74 Å and 4 Al at 2.76 Å [cuboctahedron]", "Pt5": "8 Pt (2 at 2.74 and 6 at 2.76 Å), 2 Al at 2.74 Å and 2 Cr at 2.77 Å [cuboctahedron]", "Al": "12 Pt (8 at 2.74 and 4 at 2.76 Å) [cuboctahedron]"}, "shortest_distances_of_other_pairs_Å": {"Cr–Cr": 3.88, "Al–Al": 3.9, "Cr–Al": 3.91}, "lowest_mixture_of_other_formulas": [{"formula": "CrPt3", "space_group": "Pm-3m", "share_of_atoms": 0.75, "formation_energy_eV_per_atom": -0.334, "structure_is_from": "the Materials Project"}, {"formula": "Pt3Al", "space_group": "P4/mbm", "share_of_atoms": 0.25, "formation_energy_eV_per_atom": -0.736, "structure_is_from": "the Materials Project"}], "energy_above_that_mixture_meV_per_atom": 6}, "notes_on_the_results": {"notes": ["The relaxed crystal is itself among the listed phases, one from Alexandria.", "The magnetic order is undecided, since the lowest states are too close to rank with confidence."]}, "run_times": {"relaxation_and_ground_state": ["The learned potential PET-OMat, first guess at the structure, which DFT may not use (16 atoms): 11 s on 4 vCPUs (Intel Xeon).", "Our DFT code, r²SCAN single point, 15 runs (spin-polarised): from 11 s (16 atoms, 32 k-points) to 5.1 min (32 atoms, 128 k-points, light settings) on 4 vCPUs, summing to 25 min.", "Our DFT code, r²SCAN single point, 9 runs (spin-polarised): from 6 s (16 atoms, 243 k-points, light settings) to 7.1 min (64 atoms, 288 k-points) on 16 vCPUs, summing to 12 min.", "Our DFT code, r²SCAN relaxation, 3 runs (spin-polarised, 5 steps): from 25 s (16 atoms, 196 k-points) to 1.9 min (64 atoms, 40 k-points) on 16 vCPUs, summing to 3.1 min.", "Our DFT code, r²SCAN single point with band energies (16 atoms, 1,152 k-points, bands at 111 k-points, spin-polarised): 3.1 min on 4 vCPUs (Intel Xeon Platinum 8488C).", "Our DFT code, r²SCAN single point with density of states (16 atoms, 98 k-points, 784-point k-mesh for the density of states, spin-polarised): 43 s on 4 vCPUs (Intel Xeon 6975P-C).", "Our DFT code, r²SCAN+SOC single point with density of states (16 atoms, 98 k-points, 784-point k-mesh for the density of states): 8.0 min on 4 vCPUs (Intel Xeon Platinum 8259CL).", "Together these used 6.6 vCPU-hours."]}}